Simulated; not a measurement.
{"title": "Selective deposition: the packing of a layer of Si(nPr)(OMe)₃ [trimethoxy(propyl)silane] on amorphous SiO₂ with 4.1 OH per nm²", "series": [{"series": "Selective deposition: a layer of Si(nPr)(OMe)₃ [trimethoxy(propyl)silane] on each surface", "what_changes": "the surface"}, {"series": "Selective deposition: a layer of each inhibitor on amorphous SiO₂ with 4.1 OH per nm²", "what_changes": "the inhibitor"}], "layer": "a layer of SiC₅H₁₃O₂ from Si(nPr)(OMe)₃, held by Si–O bonds, in place of some of the face's H", "equation": "Si(nPr)(OMe)₃ + H* → SiC₅H₁₃O₂* + CH₄O", "notation": "A star marks what is bound to the surface.", "method": {"slab": "The slab was cut from a glass that the learned potential PET-MAD-S 1.6 quenched from the melt, and that r²SCAN+rVV10 relaxed to zero stress. Its lower part is held, and the cut bonds there are capped with H or OH. That potential chose which silanols to condense, and annealed the top, and r²SCAN+rVV10 then chose among several forms. For this record DFT relaxed all but the 34 held atoms of the slab's 101 (Si₂₉H₁₂O₆₀), in a periodic cell of 12.05 by 12.04 Å at 91° (1.45 nm²) that is 30 Å high.", "dft": "Plane-wave PAW DFT, with a cutoff of 540 eV (around which the plane waves fade out), the Γ point alone, Gaussian smearing of 0.01 eV and a dipole correction. Each gas is one molecule in a box, at the same cutoff. Structures were converged on r²SCAN+rVV10's own forces, nearly always to 0.04 eV/Å, and to 0.1 unless a doubt says otherwise, by our optimiser, in which a learned potential only chooses the next point. Each energy is then a single point with a search for lower electronic states, magnetic ones included. The values in HSE06-D3(BJ), optB88-vdW, rev-vdW-DF2 and ωB97M-V are such single points on r²SCAN+rVV10's structures, and not those methods' own minima or saddles.", "form": "Its form is the product of a first reaction on the clean face: exchange of its OMe with the face's O–H.", "search": "Molecules were added one at a time, from 405 starts in all, which the potential PET-MAD (PET-MAD-S 1.6, learned from r²SCAN without spin), with D3(BJ) added, relaxed and ranked. In that search each took the lowest site that was left, and the earlier ones kept theirs, though DFT may have preferred other sites at each coverage. The best were also annealed from 450 K with a second learned potential. At each listed coverage DFT took a few steps from the best few of each search, and relaxed the lowest. A lower packing may exist."}, "known_errors": ["This method's transition states missed our check against measurements: r²SCAN+rVV10 put 18 of 19, mostly of small molecules on silicon and metals, lower against the gas than experiments do, and was off by 0.38 eV on average (76% of their mean size, or 3.7 decades in a rate at 250 °C), and rev-vdW-DF2 by 0.30 eV (59%). A second check judged r²SCAN+rVV10's mean errors by pass marks that we fixed beforehand. Its measurements are mostly of small molecules, and its desorptions mostly of weakly bound ones, near 200 K. The 55 free-energy barriers to desorption from metals were 22% off, mostly too high, which passes, but is no better than guessing one value for all (rev-vdW-DF2 was 30% off, mostly too low, and misses). Without Au and Ag r²SCAN+rVV10's error is 32%, which would miss. The 31 on bare oxides and graphite were 18% off, which passes (rev-vdW-DF2 was 29% off, and misses). The 20 prefactors of desorption were 1.5 decades off, mostly too high, which only just passes, but is no better than guessing one value for all. The 16 free-energy barriers to a first reaction on metals were 26% off, mostly too low, which misses (rev-vdW-DF2 was 26% off, mostly too low, and misses). The 14 free-energy barriers to a layer's decomposition on metals were 51% off, mostly too high, which misses, and is no better than guessing one value for all (rev-vdW-DF2 was 50% off, and misses). The worst was four times too high, in a perfect layer that left its fragments no free site, and 3 more layers gave no value. The 10 chances that a precursor reacts at a collision were 4.2 decades off, too high in 8, which misses, and is no better than guessing one value for all (rev-vdW-DF2 was 4.0 decades off, too high in 8, and misses). About half of those references are our estimates from the dose that saturates a face, whereas the calculation is for its best site. The 12 chances that H₂ or CH₄ reacts at a collision with a metal were 1.6 decades off, too high in 12, which passes (rev-vdW-DF2 was 1.0 decades off, too high in 10, and passes). The 43 full layers' densities were 27% off, which misses. On metals the outcome was right for 42 of 43 molecules that react on heating, and 18 of 27 that leave whole, which misses. Another 5 of its slowest cases hadn't ended. No rate was checked for a precursor of Mo, Ru or Hf, on a native oxide, or for any precursor on a layer.", "Of 30 random early layers that were searched again, twice as hard and from another seed, 28 (nine on conductors) were compared in r²SCAN+rVV10, as the other two had since been given another form. The full layer's count changed in 10 (36%), by one molecule in seven and by two in three, so its density is rough. At the same coverage the mean energy of adding moved by 0.05 eV on average (4% of its mean size), either way. The first molecule's moved by over 0.1 eV in five, and by 0.69 eV (32%) at most.", "This is one patch of 1.5 nm² of one glass, whose sites differ from each other and from other patches'. It has strained small rings, and hollows about 5 Å deep.", "Every molecule takes one form, that of the first on the clean face, and counts only if it lies about as close to the face as that. Later reactions, such as further bonds to the face or cross-links, are left out, as are the barriers to adding each molecule. The cell holds a whole number of molecules, so the density comes in steps of 0.69 per nm². A real layer has disorder and gaps that so small a cell can't show.", "Energies are electronic ones, extrapolated to no smearing, with no zero-point, thermal or entropy terms and no spin–orbit coupling. They hold for this slab and coverage, and the slab's size wasn't varied for this case.", "These are calculated steps on ideal slabs, and no forecast of whether or where a film grows, even where the methods agree. A rule that we built on such steps called 22 of 50 published cases of selective deposition rightly (44%), where always saying “no selectivity” gets 25.", "The SiO₂ slab isn't in its lowest form. The values here count from the slab as it was prepared, unless they say otherwise."], "coverages": {"about": "An energy of adding is the equation's, for each molecule that was added since the row before, and is negative where that is favourable. Heights are those of each molecule's top atom above the clean face's four highest heavy atoms. The hidden share and the widest opening (a circle's diameter) are of the molecules' van der Waals spheres, seen from straight above. The spacing is the mean distance to the nearest molecule's foot. Charges are Bader's, for each molecule's largest fragment. All but the energies are r²SCAN+rVV10's.", "in_order": [{"molecules": 0, "per_nm2": 0.0, "protons_on_the_face": {"O–H": 6}, "dipole_e_Å": -0.49, "levels_from_the_vacuum_eV": {"highest_filled": -8.16, "lowest_empty": -1.93}}, {"molecules": 1, "per_nm2": 0.7, "energy_of_adding_eV": {"r²SCAN+rVV10": -0.97, "rev-vdW-DF2": -0.94, "optB88-vdW": -1.12, "HSE06-D3(BJ)": -1.1, "ωB97M-V": -1.0}, "bonds_to_the_face": {"Si–O": {"for_each_molecule": 1.0, "mean_Å": 1.64}}, "hydrogen_bonds": {"the face's O–H to its O": {"for_each_molecule": 1.0, "mean_Å": 1.66}}, "heights_Å": [4.5], "spacing_Å": 12.0, "hidden_share": 0.32, "widest_opening_Å": 8.5, "charge_e": 0.9, "protons_on_the_face": {"O–H": 5}, "dipole_e_Å": -0.51, "levels_from_the_vacuum_eV": {"highest_filled": -7.42, "lowest_empty": -1.93}}, {"molecules": 2, "per_nm2": 1.4, "bonds_to_the_face": {"Si–O": {"for_each_molecule": 1.0, "mean_Å": 1.64}}, "hydrogen_bonds": {"the face's O–H to its O": {"for_each_molecule": 1.0, "mean_Å": 1.71}}, "heights_Å": [3.5, 4.4], "spacing_Å": 6.2, "hidden_share": 0.62, "widest_opening_Å": 3.7, "charge_e": 0.89, "protons_on_the_face": {"O–H": 4}, "dipole_e_Å": -0.12, "levels_from_the_vacuum_eV": {"highest_filled": -7.04, "lowest_empty": -1.46}}, {"molecules": 3, "per_nm2": 2.1, "bonds_to_the_face": {"Si–O": {"for_each_molecule": 1.0, "mean_Å": 1.63}}, "hydrogen_bonds": {"the face's O–H to its O": {"for_each_molecule": 1.0, "mean_Å": 1.75}}, "heights_Å": [3.6, 4.2, 4.4], "spacing_Å": 5.7, "hidden_share": 0.82, "widest_opening_Å": 3.1, "charge_e": 0.87, "protons_on_the_face": {"O–H": 3}, "dipole_e_Å": 0.22, "levels_from_the_vacuum_eV": {"highest_filled": -6.32, "lowest_empty": -1.01}}, {"molecules": 4, "per_nm2": 2.8, "is": "the full layer", "bonds_to_the_face": {"Si–O": {"for_each_molecule": 1.0, "mean_Å": 1.64}}, "hydrogen_bonds": {"the face's O–H to its O": {"for_each_molecule": 0.2, "mean_Å": 1.66}}, "heights_Å": [4.3, 4.5, 4.5, 5.3], "spacing_Å": 5.4, "hidden_share": 0.97, "widest_opening_Å": 0.7, "charge_e": 0.86, "protons_on_the_face": {"O–H": 2}, "dipole_e_Å": 0.1, "levels_from_the_vacuum_eV": {"highest_filled": -6.47, "lowest_empty": -1.16}}, {"molecules": 5, "per_nm2": 3.4, "is": "one more than the full layer", "bonds_to_the_face": {"Si–O": {"for_each_molecule": 1.0, "mean_Å": 1.63}}, "heights_Å": [4.5, 4.6, 4.7, 5.4, 5.6], "spacing_Å": 4.3, "hidden_share": 1.0, "widest_opening_Å": 0.3, "charge_e": 0.84, "protons_on_the_face": {"O–H": 1}, "dipole_e_Å": 0.46, "levels_from_the_vacuum_eV": {"highest_filled": -6.07, "lowest_empty": -0.7}}]}, "full_layer": {"criterion": "By our own criterion the layer is full once further molecules would each gain over 0.6 eV less than the first, on average. That includes 0.1 eV, as its first molecule lies deeper than in the separate calculation on the clean face. The rest is the least limit that we use.", "molecules": 4, "per_nm2": 2.8, "count_by_each_method_among_the_listed_coverages": {"r²SCAN+rVV10": 4, "rev-vdW-DF2": 3, "optB88-vdW": 4, "HSE06-D3(BJ)": 3, "ωB97M-V": 4}}, "values": [{"quantity": "the energy of adding the first molecule", "eV": {"r²SCAN+rVV10": -0.97, "rev-vdW-DF2": -0.94, "optB88-vdW": -1.12, "HSE06-D3(BJ)": -1.1, "ωB97M-V": -1.0}, "agreement": "The slab's 5 methods with dispersion agree on the sign, and span 0.18 eV, or 19% of r²SCAN+rVV10's value."}, {"quantity": "the mean energy of adding a molecule, up to the full layer", "eV": {"r²SCAN+rVV10": -0.68, "rev-vdW-DF2": -0.58, "optB88-vdW": -0.88, "HSE06-D3(BJ)": -0.75, "ωB97M-V": -0.79}, "agreement": "The slab's 5 methods with dispersion agree on the sign, and span 0.30 eV, or 44% of r²SCAN+rVV10's value."}], "structure": {"about": "The full layer as r²SCAN+rVV10 relaxed it, in Å, without the hydrogens on carbon. The vacuum lies along +z.", "cell_in_the_plane": [[12.05, 0.0], [-0.18, 12.04]], "molecules": ["Si 12.16 0.55 17.03; C 9.10 0.11 18.88; C 10.51 -0.29 19.28; C 11.58 0.69 18.78; C 13.37 -1.78 17.55; O 12.56 -1.00 16.67; C 14.02 2.03 15.72; O 13.42 1.57 16.92", "Si 6.87 9.38 16.35; C 5.45 9.97 20.26; C 6.17 9.36 19.07; C 6.00 10.17 17.78; C 9.58 9.46 16.44; O 8.34 8.85 16.77; C 4.71 7.70 15.96; O 6.10 8.00 15.92", "Si 5.92 3.40 17.15; C 3.45 1.09 19.67; C 4.02 2.30 18.94; C 5.14 1.93 17.97; C 6.81 5.65 18.52; O 6.56 4.26 18.38; C 4.55 4.35 14.98; O 4.81 4.32 16.38", "Si 11.69 5.20 17.52; C 15.39 6.47 19.09; C 14.08 6.55 18.32; C 13.41 5.18 18.21; C 10.38 6.89 19.19; O 10.85 6.56 17.90; C 9.58 3.58 17.80; O 10.95 3.87 18.07"], "atoms_of_the_face_that_they_are_bonded_to": "O 7.03 10.41 15.07; O 11.07 0.94 15.87; O 7.10 2.90 16.12; O 11.65 5.25 15.87"}, "notes_on_the_results": {"doubts": ["By r²SCAN+rVV10 this form wouldn't be taken up in 100 s at 100 Pa and then stay for a second, between 100 and 300 °C, so the layer may not form."]}, "run_times": ["search for a layer's packing with the learned potential PET-MAD and D3(BJ), 5 runs (122 to 206 atoms): 401 to 896 s each on 32 vCPUs (AMD EPYC).", "r²SCAN+rVV10 relaxation, with the learned potential PET-MAD choosing the steps, 3 runs (101 to 161 atoms): 21 to 154 s each on 16 vCPUs (AMD EPYC).", "r²SCAN+rVV10 single point, with a search for lower electronic states, 8 runs (101 to 201 atoms): 60 to 86 s each on 16 vCPUs (AMD EPYC, Intel Xeon).", "anneals by molecular dynamics, and relaxations with a learned potential, and not DFT, 5 runs (121 to 201 atoms): 105 to 191 s each on one shared H100.", "r²SCAN+rVV10 start of a relaxation, with the learned potential PET-MAD choosing the steps, 25 runs (121 to 201 atoms): 41 to 204 s each on 16 vCPUs (AMD EPYC).", "r²SCAN+rVV10 relaxation of a molecule in the DFT code, with the learned potential PET-MAD choosing the steps, 2 runs (6 to 26 atoms): 28 to 137 s each on 8 vCPUs (AMD EPYC, Intel Xeon).", "r²SCAN+rVV10 single point of a molecule in the DFT code, with a search for lower electronic states, 2 runs (6 to 26 atoms): 27 to 79 s each on 8 vCPUs (AMD EPYC).", "search for a layer's weakest molecule with the learned potential PET-MAD and D3(BJ) (185 atoms): 197 s on 16 vCPUs (AMD EPYC).", "rev-vdW-DF2 single point, with a search for lower electronic states, 7 runs (101 to 201 atoms): 34 to 73 s each on 16 vCPUs (AMD EPYC).", "optB88-vdW single point, with a search for lower electronic states, 7 runs (101 to 201 atoms): 39 to 70 s each on 16 vCPUs (AMD EPYC, Intel Xeon).", "HSE06-D3(BJ) single point, with a search for lower electronic states, 4 runs (101 to 161 atoms): 16 to 19 s each on one H200.", "ωB97M-V single point, with a search for lower electronic states, 6 runs (101 to 201 atoms): 27 to 29 s each on one H200.", "HSE06-D3(BJ) single point, with a search for lower electronic states, 3 runs (141 to 201 atoms): 22 to 26 s each on one H100.", "ωB97M-V single point, with a search for lower electronic states (161 atoms): 45 s on one H100.", "rev-vdW-DF2 single point of a molecule in the DFT code, with a search for lower electronic states, 2 runs (6 to 26 atoms): 22 to 47 s each on 8 vCPUs (AMD EPYC).", "optB88-vdW single point of a molecule in the DFT code, with a search for lower electronic states, 2 runs (6 to 26 atoms): 19 to 48 s each on 8 vCPUs (AMD EPYC, Intel Xeon).", "HSE06-D3(BJ) single point of a molecule in the DFT code, with a search for lower electronic states (26 atoms): 10 s on one H200.", "ωB97M-V single point of a molecule in the DFT code, with a search for lower electronic states (26 atoms): 22 s on one H100.", "HSE06-D3(BJ) single point of a molecule in the DFT code, with a search for lower electronic states (6 atoms): 26 s on 8 vCPUs (AMD EPYC).", "ωB97M-V single point of a molecule in the DFT code, with a search for lower electronic states (6 atoms): 64 s on 8 vCPUs (AMD EPYC)."]}